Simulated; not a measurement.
{"material": "amorphous SiO₂/largely crystalline HfO₂ with an oxide layer of 75% Nd and 25% Mo", "family": "dipole layers between amorphous silica and largely crystalline hafnia", "design": {"dopant": "Nd", "codopant": "Mo", "share": 25}, "added_cations_1e14_per_cm2": {"Mo": 1.81, "Nd": 5.44}, "method": "Learned potentials made this structure. NEP89 quenched the two films, and PET-MAD relaxed them, and then, with every mass set to 25 u, melted the middle of the stack at 5000 K, held it at 3200 K for 4.5 ps, cooled it to 1400 K in 9 ps and then to 100 K, and relaxed it. r²SCAN in our DFT code at 500 eV (PAW, Γ point, dipole correction) then relaxed it for up to 12 steps, towards 0.12 eV/Å. Atoms tagged 0 stayed where the potentials put them, and those tagged 2 moved as one body. The undoped stacks' and crystalline oxides' values were calculated beforehand in our DFT code, with the same PAW files. A threshold shift is the vacuum step of a blank, which is the same stack with a layer of HfO₂, less this stack's. The learned potential is poor for open 4f shells, so it melted La in place of Nd, and only the DFT relaxation tells the two apart. There Nd is trivalent, with its 4f electrons held in the core, so their levels are left out of the gap.", "check_against_measurements": "This method missed its check: for six elements, differences between mean shifts were 0.32 V off, where 0.25 was allowed and predicting no change gives 0.44. That supports a large change's direction, and not its size. The other quantities are unchecked. No measured shift was compared for Mo. No measured shift was compared for Nd.", "limits": "There is no silicon channel, gate metal or fixed charge, and the layer was put at the interface by hand. The potentials have no explicit long-range electrostatics. PET-MAD's energies favour large dipoles more than r²SCAN's do, so it probably exaggerates differences between layers. The slab's free faces can set its gap. The melt's height is fixed by an assumed volume for each oxide, which the added thickness mostly repeats.", "note": "This is one small glass. Its step scatters from glass to glass by 0.6 to 1.2 V, depending on the layer, so only the mean of many is a prediction. A state's shares are as our DFT code divides it among the atoms, and another division would give other shares.", "caution": "Some of these results are doubtful; see the notes after them.", "zero_of_the_shifts": "The blank only adds HfO₂ to HfO₂, which should shift nothing, yet its vacuum step lies 0.26 ± 0.05 V from that of the stack with no layer, for an unknown cause. So the zero of these shifts is unsure by about that much, and those from the blank were mostly more negative than the measured ones.", "threshold_shift_of_all_cells_V": {"mean": -0.444, "standard_error": 0.076, "cells": 126, "mean_from_the_stack_with_no_layer": -0.181}, "left_out_of_the_mean_because": "the gap was under 0.2 eV", "r2SCAN": {"vacuum_step_hafnia_less_silica_eV": -1.935, "slab_gap_eV": 0.022, "highest_filled_state_shares": {"O": 0.96, "Si": 0.04, "Hf": 0.0, "Nd": 0.0, "Mo": 0.0}, "lowest_empty_state_shares": {"O": 0.35, "Si": 0.01, "Hf": 0.03, "Nd": 0.01, "Mo": 0.6}, "threshold_shift_V": 0.291, "largest_force_left_eV_per_angstrom": 0.085, "dopants": {"Mo": {"effective_coordination_number": 4.2, "oxygen_bond_angstrom": 1.82, "share_of_its_oxygens_on_Si": 0.22, "share_of_its_oxygens_on_Hf": 0.56}, "Nd": {"effective_coordination_number": 5.54, "oxygen_bond_angstrom": 2.407, "share_of_its_oxygens_on_Si": 0.27, "share_of_its_oxygens_on_Hf": 0.62}}, "Si_O_Si_bridges": 42, "oxygens_on_one_Si": 12, "O_O_bonds": 0}, "structure_from_the_learned_potentials": {"cell_angstrom": [10.5, 10.5, 30.0], "elements": "O Si Si O O Si Si O O Si O O Si O O O O O Si O O O O O O O O O Si O O Si O O O Si Si O O O Si O O O Si O O Si O O Si Si Si O Si O O O O Si O O Si Si Si O Si Si O O O O O O Hf O Hf Hf O O O O Hf Hf O Hf O O O O O O Hf Hf O O Hf Hf O O Hf O O Hf Hf O O O O Hf Hf O O Hf O O Hf O O O O O Hf O O Hf O Hf O Hf O O O O Hf O O O Hf O O O O Hf O O O O O O O Nd O Mo O Nd Nd Nd O Nd Nd Mo O O O O O", "tags": "01110100000101101000111101010101000000001111011110100011100101011101100111221122212122111222121122112212222111121121112212121211122222121122112111111111111111111111111", "positions_angstrom": [[0.079, 10.281, 7.786], [1.61, 7.006, 18.56], [7.89, 5.293, 11.776], [0.852, 3.766, 9.963], [1.404, 2.57, 7.582], [7.933, 2.45, 12.829], [5.028, 10.358, 7.15], [2.867, 2.865, 5.472], [10.083, 4.404, 7.806], [9.795, 4.608, 6.194], [2.537, 8.238, 8.554], [9.996, 1.076, 9.968], [1.362, 2.436, 5.96], [9.656, 10.139, 12.091], [3.482, 0.041, 10.528], [9.0, 10.304, 5.627], [9.129, 7.732, 11.953], [5.268, 10.115, 8.729], [1.043, 3.939, 8.382], [8.203, 4.44, 5.843], [8.731, 9.309, 9.707], [6.713, 6.092, 10.905], [1.396, 0.894, 11.902], [0.621, 8.779, 10.334], [4.459, 1.349, 6.846], [2.996, 2.772, 11.503], [0.972, 0.906, 5.57], [4.807, 7.967, 10.12], [0.024, 10.211, 6.148], [8.647, 7.917, 14.943], [4.045, 9.175, 6.617], [2.986, 1.121, 11.658], [6.815, 3.069, 7.626], [0.403, 8.743, 5.627], [2.076, 5.134, 7.987], [9.358, 0.05, 8.838], [3.682, 5.298, 8.209], [0.218, 3.483, 5.434], [10.279, 6.094, 5.744], [7.656, 1.917, 5.507], [5.115, 6.478, 10.699], [0.016, 7.131, 18.216], [8.057, 5.903, 13.274], [1.092, 4.742, 12.256], [0.621, 7.326, 6.367], [4.219, 5.467, 9.796], [0.677, 4.968, 15.511], [4.795, 9.596, 10.169], [5.772, 9.769, 11.504], [2.228, 7.192, 6.156], [10.302, 1.031, 11.558], [4.264, 2.882, 6.318], [7.805, 0.562, 6.372], [8.265, 0.832, 7.917], [2.314, 3.694, 12.652], [7.851, 2.328, 14.461], [7.436, 3.792, 12.08], [6.435, 10.212, 6.368], [4.238, 3.925, 7.575], [5.715, 0.445, 12.656], [4.31, 6.599, 7.455], [1.136, 6.37, 10.195], [3.308, 7.849, 7.165], [0.402, 5.069, 10.807], [1.142, 7.705, 9.23], [9.494, 2.195, 12.356], [7.058, 3.302, 6.055], [9.639, 8.908, 11.018], [4.734, 6.648, 12.316], [5.545, 3.432, 5.438], [0.199, 7.421, 7.952], [9.316, 5.231, 10.979], [4.633, 5.324, 18.68], [2.696, 10.361, 18.141], [4.22, 3.83, 23.041], [0.338, 3.833, 24.515], [6.346, 8.908, 20.401], [5.472, 5.706, 20.461], [5.636, 5.585, 22.558], [3.106, 5.58, 22.753], [2.78, 0.329, 24.563], [7.554, 2.165, 17.27], [6.884, 2.079, 24.141], [3.09, 9.628, 19.984], [8.357, 5.58, 22.753], [6.885, 9.078, 24.141], [5.201, 2.336, 15.937], [3.804, 5.676, 15.587], [9.624, 7.392, 20.975], [8.029, 7.328, 24.565], [5.589, 3.833, 24.513], [5.633, 2.083, 22.556], [2.42, 4.142, 15.39], [1.635, 9.078, 24.142], [1.994, 2.572, 19.823], [4.45, 0.312, 20.907], [1.635, 5.579, 24.143], [4.221, 7.33, 23.042], [2.746, 3.232, 17.117], [1.742, 8.04, 19.863], [1.634, 2.079, 24.141], [0.339, 0.333, 24.514], [4.646, 2.376, 18.697], [9.472, 3.83, 23.041], [9.471, 7.332, 23.041], [0.338, 7.334, 24.517], [0.384, 2.084, 22.557], [1.476, 0.043, 20.59], [9.473, 0.367, 20.838], [10.399, 9.084, 20.3], [3.091, 3.948, 19.1], [3.107, 9.079, 22.753], [4.277, 3.887, 20.894], [3.857, 1.31, 17.08], [8.03, 0.329, 24.564], [8.362, 5.052, 17.465], [4.64, 8.281, 17.048], [9.794, 2.142, 18.666], [2.779, 7.327, 24.566], [3.106, 2.082, 22.752], [6.984, 6.954, 20.085], [8.356, 9.08, 22.753], [6.727, 0.976, 15.769], [2.781, 3.829, 24.566], [4.528, 7.48, 20.925], [9.47, 0.331, 23.04], [8.203, 9.108, 19.397], [8.428, 0.586, 18.6], [1.782, 5.449, 18.993], [4.22, 0.331, 23.04], [5.588, 0.334, 24.514], [0.386, 5.584, 22.558], [8.357, 2.081, 22.751], [5.588, 7.333, 24.516], [0.292, 1.964, 20.464], [0.385, 9.083, 22.557], [10.239, 0.959, 16.146], [5.063, 10.265, 16.509], [6.885, 5.579, 24.142], [5.635, 9.083, 22.558], [6.863, 0.708, 19.883], [9.733, 3.647, 20.947], [8.031, 3.829, 24.565], [5.712, 2.247, 20.42], [6.744, 3.975, 19.949], [0.759, 8.892, 15.845], [2.807, 7.529, 17.556], [2.327, 0.742, 15.877], [6.335, 10.334, 14.021], [7.788, 10.145, 16.896], [4.154, 0.898, 12.813], [6.17, 4.345, 17.295], [6.159, 7.099, 16.972], [3.779, 6.609, 13.963], [2.215, 7.278, 13.739], [8.398, 7.824, 17.261], [10.258, 6.734, 14.009], [9.113, 5.471, 19.87], [6.822, 1.478, 12.144], [9.564, 3.266, 16.579], [7.076, 8.059, 13.352], [0.963, 10.349, 16.731], [3.373, 4.685, 13.42], [1.842, 2.864, 13.96], [4.8, 7.904, 14.71], [10.414, 9.97, 18.324], [5.05, 8.986, 18.905]]}, "structure_after_r2SCAN": {"cell_angstrom": [10.5, 10.5, 30.0], "elements": "O Si Si O O Si Si O O Si O O Si O O O O O Si O O O O O O O O O Si O O Si O O O Si Si O O O Si O O O Si O O Si O O Si Si Si O Si O O O O Si O O Si Si Si O Si Si O O O O O O Hf O Hf Hf O O O O Hf Hf O Hf O O O O O O Hf Hf O O Hf Hf O O Hf O O Hf Hf O O O O Hf Hf O O Hf O O Hf O O O O O Hf O O Hf O Hf O Hf O O O O Hf O O O Hf O O O O Hf O O O O O O O Nd O Mo O Nd Nd Nd O Nd Nd Mo O O O O O", "tags": "01110100000101101000111101010101000000001111011110100011100101011101100111221122212122111222121122112212222111121121112212121211122222121122112111111111111111111111111", "positions_angstrom": [[0.079, 10.281, 7.786], [1.308, 7.102, 18.274], [7.873, 5.324, 11.699], [0.824, 3.762, 9.952], [1.404, 2.57, 7.582], [7.898, 2.477, 12.71], [5.028, 10.358, 7.15], [2.867, 2.865, 5.472], [10.083, 4.404, 7.806], [9.795, 4.608, 6.194], [2.537, 8.238, 8.554], [10.003, 1.074, 9.957], [1.362, 2.436, 5.96], [9.688, 10.154, 12.089], [3.445, 0.019, 10.499], [9.0, 10.304, 5.627], [8.994, 7.794, 11.948], [5.268, 10.115, 8.729], [1.043, 3.939, 8.382], [8.203, 4.44, 5.843], [8.708, 9.328, 9.701], [6.71, 6.136, 10.822], [1.401, 0.939, 11.888], [0.581, 8.751, 10.341], [4.459, 1.349, 6.846], [3.008, 2.79, 11.436], [0.972, 0.906, 5.57], [4.761, 7.95, 10.045], [0.024, 10.211, 6.148], [8.327, 7.964, 14.876], [4.045, 9.175, 6.617], [2.984, 1.138, 11.608], [6.815, 3.069, 7.626], [0.403, 8.743, 5.627], [2.076, 5.134, 7.987], [9.358, 0.05, 8.838], [3.682, 5.298, 8.209], [0.218, 3.483, 5.434], [10.279, 6.094, 5.744], [7.656, 1.917, 5.507], [5.107, 6.483, 10.644], [-0.3, 7.219, 17.989], [7.984, 5.908, 13.206], [1.045, 4.721, 12.214], [0.621, 7.326, 6.367], [4.2, 5.446, 9.791], [0.309, 5.039, 15.285], [4.748, 9.57, 10.128], [5.751, 9.722, 11.439], [2.228, 7.192, 6.156], [10.308, 1.048, 11.546], [4.264, 2.882, 6.318], [7.805, 0.562, 6.372], [8.265, 0.832, 7.917], [2.311, 3.721, 12.57], [7.746, 2.399, 14.344], [7.42, 3.812, 11.95], [6.435, 10.212, 6.368], [4.238, 3.925, 7.575], [5.727, 0.44, 12.533], [4.31, 6.599, 7.455], [1.165, 6.362, 10.174], [3.308, 7.849, 7.165], [0.384, 5.084, 10.777], [1.137, 7.705, 9.231], [9.475, 2.214, 12.318], [7.058, 3.302, 6.055], [9.598, 8.929, 11.019], [4.759, 6.684, 12.254], [5.545, 3.432, 5.438], [0.199, 7.421, 7.952], [9.304, 5.308, 10.914], [4.357, 5.377, 18.333], [2.396, 10.551, 17.812], [3.946, 3.898, 22.685], [0.064, 3.9, 24.16], [6.055, 8.958, 20.047], [5.215, 5.762, 20.1], [5.361, 5.652, 22.202], [2.832, 5.647, 22.397], [2.506, 0.396, 24.208], [7.315, 2.199, 17.09], [6.61, 2.146, 23.786], [2.792, 9.737, 19.598], [8.083, 5.648, 22.398], [6.61, 9.146, 23.786], [5.024, 2.426, 15.688], [3.441, 5.976, 15.436], [9.342, 7.438, 20.639], [7.755, 7.396, 24.21], [5.315, 3.9, 24.158], [5.359, 2.15, 22.2], [2.133, 4.387, 15.235], [1.361, 9.145, 23.787], [1.778, 2.75, 19.705], [4.141, 0.408, 20.55], [1.36, 5.646, 23.788], [3.947, 7.398, 22.687], [2.402, 3.263, 16.818], [1.479, 8.107, 19.595], [1.36, 2.147, 23.786], [0.065, 0.4, 24.159], [4.351, 2.43, 18.34], [9.198, 3.897, 22.686], [9.197, 7.399, 22.686], [0.064, 7.402, 24.162], [0.11, 2.151, 22.202], [1.188, 0.13, 20.232], [9.199, 0.456, 20.464], [10.118, 9.122, 19.959], [2.827, 4.011, 18.76], [2.833, 9.146, 22.398], [4.042, 3.963, 20.549], [3.559, 1.378, 16.654], [7.756, 0.396, 24.208], [8.141, 5.086, 17.225], [4.351, 8.304, 16.686], [9.647, 2.185, 18.285], [2.505, 7.394, 24.21], [2.832, 2.149, 22.397], [6.738, 6.982, 19.642], [8.082, 9.148, 22.398], [6.515, 0.992, 15.594], [2.506, 3.896, 24.211], [4.312, 7.531, 20.575], [9.196, 0.398, 22.684], [7.956, 9.167, 19.125], [8.206, 0.655, 18.357], [1.536, 5.531, 18.606], [3.946, 0.398, 22.685], [5.314, 0.402, 24.158], [0.112, 5.652, 22.203], [8.083, 2.148, 22.396], [5.314, 7.401, 24.161], [0.05, 2.052, 20.122], [0.111, 9.151, 22.202], [10.009, 1.014, 15.774], [4.817, 10.343, 16.224], [6.611, 5.646, 23.787], [5.361, 9.15, 22.203], [6.573, 0.74, 19.586], [9.43, 3.701, 20.596], [7.756, 3.896, 24.21], [5.395, 2.268, 20.071], [6.471, 4.009, 19.552], [0.425, 8.894, 15.451], [2.451, 7.726, 17.27], [2.094, 0.629, 15.459], [6.348, 10.312, 13.882], [7.54, 10.17, 16.702], [4.183, 0.927, 12.729], [5.983, 4.253, 17.135], [5.867, 7.144, 16.68], [3.515, 6.753, 13.731], [1.957, 7.383, 13.352], [8.031, 7.842, 17.105], [10.061, 6.958, 13.983], [8.804, 5.522, 19.542], [6.826, 1.472, 12.013], [9.282, 3.299, 16.248], [6.85, 7.992, 13.24], [0.681, 10.358, 16.344], [3.316, 4.79, 13.309], [1.846, 2.933, 13.904], [4.536, 8.099, 14.456], [10.173, 9.996, 17.961], [4.767, 9.058, 18.555]]}, "notes_on_the_results": {"known_limit": "Where our DFT code holds a lanthanide's 4f shell in the core, it uses pslibrary's PAW files with an added f projector. That projector was set by agreement with VASP, so a repeat in VASP isn't wholly independent. "}, "run_times": ["melt and quench of 2 cells with the learned potential PET-MAD, 64 runs (167 atoms): 3,159 to 6,174 s each on 4 vCPUs (AMD EPYC).", "r²SCAN relaxation in our DFT code, 128 runs (167 atoms): 173 to 892 s each on 16 vCPUs (AMD EPYC, Intel Xeon).", "HSE06 single point in our DFT code, 4 runs (167 atoms): 528 to 905 s each on 16 vCPUs (AMD EPYC)."]}